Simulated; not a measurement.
{"material": "amorphous B₈₀H₁₀O₅Si₅ at 2.341 g/cm³", "family": "covalent amorphous films", "design": {"base": "B", "second": "H", "second_percent": 10, "third": "Si", "third_percent": 5, "fourth": "O", "fourth_percent": 5, "packing": 99}, "nominal_atomic_percent": {"B": 80.0, "H": 10.0, "O": 5.0, "Si": 5.0}, "method": "One cell of this glass, which learned potentials quenched from the melt and DFT then relaxed. One cell's values scatter about the glass's. Springs hindered gas molecules from forming while it was hot, and O from bonding to C or H. The density is an input. So fast a quench leaves far more dangling bonds than a real film has, and the composition may really crystallise or unmix. VASP then calculated the cells in r²SCAN+rVV10 at one k-point, without spin. A cell counts as relaxed if no force is over 0.15 eV/Å. A learned potential proposes how the ions follow a strain or a field, and directions in which it slides are pinned. That can leave one cell's modulus a fifth too high. The moduli are Voigt's averages, an upper bound. Neighbours are counted within 0.4 Å of the sum of their covalent radii but not across four-membered rings, and their means are over the atoms other than hydrogen. The mean bond length averages each kind of bond's median, and leaves out bonds to hydrogen. The formation energy is from the elements' crystals and molecules, whose runs had their own cutoff and k-meshes, with no correction. The electrons' responses are plain r²SCAN's. The spectrum is of independent electrons on a finer mesh, with the empty bands raised by HSE06's shift. The index is at 633 nm, from ε∞ in a finite field, with that spectrum's dispersion. A defect's absorption can pull a cell's index below √ε∞.", "check_against_measurements": {"summary": "Against measurements on deposited films, at their measured densities, this method's mean error, and its root-mean-square error in a change, were: Young's modulus 15% high and 31% (9 cases, and 4 with no value); index 31% high and 76% (10 cases, and 7 with no value); dielectric constant κ 4% low and 23% (13 cases, and 1 with no value). Over amorphous materials of all sorts, they were 1% high and 2% for 50 bond lengths, and 1% high and 13% for 53 coordination numbers. The index did no better than predicting no change. No formation energy or thermal conductivity was compared.", "properties": {"Young's modulus": {"bar": "missed, with an error in a change of 31%, against a bar of 22% and 143% for predicting no change", "least_change_taken_as_resolved": "37%"}, "dielectric constant κ": {"bar": "missed, with an error in a change of 23%, against a bar of 15% and 40% for predicting no change", "least_change_taken_as_resolved": "27%"}, "mean bond length": {"bar": "missed, with an error in a change of 2.7% among films, against a bar of 2% and 22% for predicting no change", "least_change_taken_as_resolved": "4%"}, "mean coordination number": {"bar": "missed, with an error in a change of 13% (15% among films), against a bar of 10% and 69% for predicting no change", "least_change_taken_as_resolved": "17%"}}, "failed": {"refractive index": "an error in a change of 76%, against a bar of 3.5% and 18% for predicting no change"}}, "atoms_in_the_cell": {"B": 85, "H": 11, "O": 5, "Si": 5}, "density_g_per_cm3": 2.341, "youngs_modulus_gpa": 260.736, "mean_coordination": 5.568, "mean_bond_length_angstrom": 1.786, "formation_energy_ev_per_atom": 0.051, "pressure_gpa": 3.084, "bulk_modulus_gpa": 158.326, "shear_modulus_gpa": 106.377, "hse06_gap_between_levels_at_gamma_ev": 0.643, "failures": ["It gave no response to a field. Its ε∞ was very uneven or far too large, as a level in the gap can make it, and is left out."], "structure_from_the_learned_potential": {"cubic_cell_side_angstrom": 9.345, "positions_angstrom": {"B": [[4.022, 1.677, 8.014], [2.743, 4.18, 2.349], [5.647, 5.64, 5.191], [0.588, 3.321, 4.375], [3.182, 7.143, 4.498], [3.139, 7.21, 0.917], [6.395, 3.405, 8.403], [6.09, 3.805, 2.349], [5.267, 5.1, 1.614], [7.307, 7.6, 3.04], [1.968, 6.734, 5.898], [4.239, 4.793, 2.904], [4.109, 2.194, 0.578], [4.765, 7.67, 1.306], [0.595, 6.474, 1.994], [0.118, 0.058, 7.344], [2.857, 7.169, 7.382], [6.83, 1.189, 5.682], [8.543, 7.461, 1.694], [7.157, 7.802, 6.848], [5.76, 7.079, 0.056], [0.421, 7.944, 8.368], [9.317, 3.185, 2.784], [5.531, 3.506, 0.687], [3.354, 1.212, 2.763], [7.092, 0.708, 1.539], [7.832, 4.279, 2.484], [2.731, 5.374, 5.167], [4.521, 8.375, 5.328], [5.06, 7.1, 4.345], [4.63, 3.307, 8.675], [6.081, 6.572, 1.641], [0.476, 8.689, 2.18], [7.853, 4.231, 7.872], [7.901, 2.602, 8.47], [4.395, 1.675, 4.065], [0.683, 1.718, 3.66], [2.863, 5.532, 6.868], [8.408, 8.03, 0.077], [4.274, 0.573, 9.317], [1.697, 0.64, 2.583], [5.082, 0.624, 5.262], [0.873, 0.612, 0.977], [7.859, 0.012, 6.497], [1.651, 2.426, 5.259], [0.244, 0.113, 3.698], [2.22, 3.913, 4.492], [5.111, 2.794, 7.147], [4.214, 4.913, 5.947], [5.6, 7.767, 2.858], [1.259, 4.44, 3.161], [8.118, 1.013, 8.024], [6.158, 1.275, 4.071], [9.197, 0.12, 9.07], [7.436, 0.088, 9.341], [8.939, 7.756, 6.759], [0.946, 2.038, 1.831], [3.358, 2.66, 5.137], [2.894, 8.207, 5.957], [2.8, 2.613, 1.658], [1.922, 6.192, 0.775], [4.871, 9.278, 7.87], [8.205, 9.001, 2.551], [4.307, 7.979, 6.964], [4.509, 6.269, 7.211], [6.649, 9.32, 3.041], [8.59, 5.424, 8.92], [5.7, 8.815, 9.302], [8.293, 6.927, 8.143], [6.557, 4.26, 4.529], [7.493, 6.66, 0.372], [4.193, 5.636, 4.314], [3.519, 5.454, 1.41], [5.668, 2.883, 3.656], [5.712, 7.224, 6.093], [6.635, 0.034, 7.745], [8.293, 3.943, 4.304], [3.637, 3.037, 3.368], [0.627, 5.19, 0.67], [8.402, 5.562, 1.417], [2.048, 7.388, 8.854], [7.001, 2.67, 4.822], [4.533, 4.952, 0.05], [5.419, 1.168, 6.859], [1.266, 3.672, 1.567]], "H": [[1.041, 0.623, 6.915], [1.311, 3.171, 8.098], [6.643, 4.672, 8.095], [3.711, 4.274, 8.651], [2.34, 4.722, 7.55], [2.921, 1.676, 7.556], [0.323, 8.829, 4.684], [1.171, 2.209, 6.31], [2.681, 7.508, 3.481], [2.328, 9.233, 5.855], [8.037, 4.381, 6.712]], "O": [[4.269, 3.441, 6.106], [0.425, 6.821, 5.8], [7.802, 6.928, 4.158], [0.786, 5.827, 3.318], [5.095, 6.013, 8.543]], "Si": [[2.505, 9.161, 0.275], [8.901, 5.872, 4.58], [5.015, 0.342, 1.884], [7.407, 2.63, 1.157], [0.189, 3.517, 8.977]]}}, "structure_relaxed_by_dft": {"cubic_cell_side_angstrom": 9.345, "positions_angstrom": {"B": [[4.043, 1.669, 7.996], [2.741, 4.154, 2.382], [5.692, 5.635, 5.123], [0.604, 3.225, 4.38], [3.202, 7.159, 4.518], [3.124, 7.212, 0.896], [6.388, 3.412, 8.396], [6.082, 3.815, 2.362], [5.258, 5.11, 1.634], [7.295, 7.582, 3.017], [1.989, 6.716, 5.899], [4.229, 4.778, 2.925], [4.06, 2.214, 0.505], [4.702, 7.641, 1.38], [0.585, 6.413, 1.982], [0.132, 0.067, 7.313], [2.884, 7.16, 7.399], [6.797, 1.186, 5.613], [8.524, 7.422, 1.685], [7.181, 7.865, 6.778], [5.77, 7.148, 0.093], [0.469, 7.969, 8.336], [9.302, 3.202, 2.813], [5.523, 3.576, 0.686], [3.273, 1.239, 2.774], [6.994, 0.633, 1.451], [7.822, 4.27, 2.478], [2.749, 5.365, 5.178], [4.512, 8.383, 5.335], [5.085, 7.115, 4.371], [4.647, 3.357, 8.684], [6.054, 6.585, 1.65], [0.434, 8.697, 2.117], [7.849, 4.242, 7.866], [7.906, 2.623, 8.474], [4.356, 1.672, 4.095], [0.605, 1.689, 3.565], [2.89, 5.528, 6.889], [8.475, 8.019, 0.059], [4.273, 0.593, 9.332], [1.654, 0.637, 2.578], [5.099, 0.624, 5.268], [0.865, 0.625, 0.952], [7.849, 0.111, 6.511], [1.662, 2.473, 5.408], [0.222, 0.069, 3.645], [2.265, 3.888, 4.479], [5.133, 2.801, 7.171], [4.25, 4.932, 5.944], [5.591, 7.744, 2.88], [1.258, 4.398, 3.18], [8.155, 1.051, 8.01], [6.104, 1.227, 4.023], [9.224, 0.141, 9.031], [7.497, 0.096, 9.307], [8.96, 7.719, 6.758], [0.87, 2.037, 1.815], [3.369, 2.673, 5.169], [2.907, 8.205, 5.969], [2.818, 2.619, 1.613], [1.94, 6.148, 0.811], [4.886, 9.298, 7.893], [8.132, 9.01, 2.482], [4.321, 7.991, 6.989], [4.525, 6.275, 7.232], [6.583, 9.287, 3.005], [8.598, 5.403, 8.906], [5.792, 8.851, 9.29], [8.437, 6.891, 8.182], [6.594, 4.256, 4.352], [7.509, 6.669, 0.358], [4.203, 5.643, 4.326], [3.51, 5.477, 1.447], [5.653, 2.853, 3.637], [5.718, 7.216, 6.09], [6.67, 0.069, 7.792], [8.309, 3.929, 4.296], [3.64, 3.036, 3.417], [0.62, 5.151, 0.677], [8.392, 5.567, 1.44], [2.046, 7.359, 8.857], [6.973, 2.644, 4.784], [4.529, 5.006, 0.079], [5.459, 1.198, 6.893], [1.27, 3.673, 1.588]], "H": [[1.063, 0.596, 6.855], [1.382, 3.132, 8.174], [6.617, 4.665, 8.044], [3.72, 4.329, 8.65], [2.353, 4.692, 7.54], [2.943, 1.666, 7.541], [0.243, 8.791, 4.645], [1.122, 2.23, 6.422], [2.684, 7.52, 3.51], [2.337, 9.233, 5.89], [8.047, 4.375, 6.697]], "O": [[4.335, 3.464, 6.111], [0.432, 6.788, 5.802], [7.855, 6.965, 4.145], [0.781, 5.803, 3.331], [5.113, 6.048, 8.575]], "Si": [[2.492, 9.187, 0.234], [8.915, 5.867, 4.573], [4.908, 0.343, 1.921], [7.35, 2.589, 1.158], [0.196, 3.499, 8.958]]}}, "run_times": ["melt and quenches on learned NEPs in LAMMPS, and an anneal on PET-MAD-S 1.6, 6 runs (106 to 108 atoms): 3,624 to 3,923 s each on 4 vCPUs (Intel Xeon).", "r²SCAN+rVV10 relaxation in VASP, 6 runs (106 to 108 atoms): 514 to 1,170 s each on 16 vCPUs (AMD EPYC).", "r²SCAN response to a field in VASP, 3 runs (106 to 108 atoms): 704 to 1,483 s each on 16 vCPUs (AMD EPYC).", "a step, with no result: 3,328 s on 16 vCPUs (AMD EPYC).", "r²SCAN+rVV10 force constants in VASP, 2 runs (106 atoms): 387 to 483 s each on 16 vCPUs (AMD EPYC).", "r²SCAN+rVV10 elastic constants in VASP, 6 runs (106 to 108 atoms): 645 to 1,494 s each on 16 vCPUs (AMD EPYC, Intel Xeon).", "HSE06 levels in VASP, 4 runs (106 to 108 atoms): 48 to 61 s each on 16 vCPUs (AMD EPYC, Intel Xeon).", "r²SCAN optical spectrum in VASP, 4 runs (106 to 108 atoms): 195 to 257 s each on 16 vCPUs (AMD EPYC).", "r²SCAN+rVV10 force constants in VASP, with no result: 340 s on 16 vCPUs (Intel Xeon).", "r²SCAN response to a field in VASP, with no result: 2,775 s on 16 vCPUs (AMD EPYC)."]}